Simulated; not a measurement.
{"formula": "Ba6TeS4", "space_group": "Cmcm", "property": "lattice thermal conductivity", "of": {"temperature_K": 600}, "method": {"name": "the phonons' Boltzmann equation with three-phonon, four-phonon and isotope scattering but none by electrons or spins, and wave-like tunnelling between branches, on forces from r²SCAN+rVV10", "program": "The DFT code, phono3py 4.13 and FourPhonon 1.3, with our own scripts for the force constants", "known_error": "In our tests near 300 K, some in PBEsol, crystals that were too anharmonic for this method or had imaginary modes came out at 0.3 to 4 times the measured value."}, "notes": ["Te and S are ordered here on sites with like surroundings, over which a real sample may mix them at random. The conductivity is the ordered model's. Scattering by disorder is left out, so the disordered alloy's may be several times lower, above all where it mixes unlike masses.", "The forces are those of the ferromagnetic state that was calculated, at 0 K. Heat that the spins carry is left out, and so is their scattering of phonons. That scattering would lower the lattice's part, above all where the spins are disordered. In r²SCAN+rVV10 the crystal has no gap, or one of under 0.1 eV. Heat that electrons carry, which is most of a good metal's, is left out, and so is their scattering of phonons. In our test, InAs, InSb and black phosphorus, whose calculated gaps are under 0.1 eV, came within 13% of their measured conductivities. Cu, TiC and θ-TaN came within 15% of the lattice's part in published calculations that have that scattering, but W was 4 times as high. Al was about 2 to 3.5 times as high as published even without it. TiN, HfN, TaC and NbC, which were checked for their high values, were 4 to 9 times as high as published lattice parts.", "An element's sites are numbered in the order in which the structure lists them.", "The supercells' electrons are smeared by 0.2 eV, which weakens any anomaly that comes from the Fermi surface.", "Wavevectors q are in the reciprocal axes of the conventional cell.", "The values leave out spin–orbit coupling.", "The remaining notes are on the crystal's structure and ground state.", "r²SCAN+rVV10 can give a metal moments that are too large, or that the real one lacks, and can choose the wrong order."], "caution": "Some of these results are doubtful; see the notes after them.", "structure": {"cell": {"a": 4.584, "b": 14.912, "c": 23.116}, "sites": [["Ba", "4a", 0, 0, 0], ["Ba", "4c", 0, 0.1648, 0.25], ["Ba", "8f", 0, 0.2733, 0.5808], ["Ba", "8f", 0, 0.4606, 0.1589], ["Te", "4c", 0, 0.8418, 0.25], ["S", "8f", 0, 0.0929, 0.1236], ["S", "8f", 0, 0.3623, 0.0416]], "relaxed_in": "r²SCAN+rVV10", "starting_structure": "a calculated one from the Alexandria database"}, "values": {"conductivity_W_per_m_K": null}, "ground_state": {"method": "r²SCAN+rVV10", "program": "dft", "energy_above_hull_meV_per_atom": 39, "magnetic_order": "ferromagnetic", "kind_of_order_is_decided_in_this_method": false}, "notes_on_the_results": {"notes": ["The conductivity isn't settled, since in displacements as large as thermal motion's at 600 K the cubic forces are 30.4% of the harmonic ones, and we trust force constants of the lattice at rest only up to 30%. Its phonons' widths are on average 3.8% of their frequencies. The fitted force constants give no imaginary phonon.", "The solution itself came to 0.99 W/(m K), as a mean over directions. That and the figures below may be far off, and count as no values. In our tests, crystals that were too anharmonic mostly came out at 0.4 to 0.9 times their measured conductivities, but CuI at 4 times. The force constants were fitted to the forces in 64 randomly displaced supercells, without the long-range forces of Born charges, which need a gap.", "By direction, the solution came to 1.55 W/(m K) along a, 0.77 along b and 0.64 along c.", "The heat capacity is 1.14 MJ/(m³ K). In displacements as large as classical thermal motion's, the cubic forces are 30% of the harmonic ones. The strongest bonds set that figure, which says little of a loosely held atom. Over all the modes, most of which carry little heat, the phonons' widths are on average 3.8% of their frequencies, and would be 1.8% without four-phonon scattering. Four-phonon collisions make 20% of the scattering of those that carry the heat.", "Half of the heat is carried by phonons below 38 cm⁻¹, and nine tenths below 73, in a spectrum that reaches 218 and whose widest gap runs from 120 to 168. Half is carried by free paths of over 11 nm, in modes that hold 2.0% of the heat capacity. Half is carried by phonons that are faster than 1.6 km/s, and half by those that live longer than 7.6 ps. These medians follow whichever modes still carry the heat, so more scattering can raise them. Those figures are of the mean over directions. In the worst one, half of the heat is carried by modes that hold 0.48% of the heat capacity, and the carriers' velocities have a median component that way of 1.1 km/s, and their lifetimes a median of 9.0 ps. In the best, those are 1.9%, 1.3 km/s and 7.3 ps.", "By frequency, 19% of the heat is carried below 20 cm⁻¹, and from there, in steps of 10 cm⁻¹, the shares are 18, 13, 12, 14, 11, 6 and 2%, with 4% above 90. By branch, counted from the lowest at each wavevector, the first 6 carry 15, 12, 11, 7, 8 and 5%, and the other 60 together 41%.", "These are the 8 modes with the largest shares of the heat on this mesh of 234 wavevectors, each with its number of equivalent wavevectors, its frequency, speed and lifetime, and their joint share: branch 3 at q = (1/13, 0, 0), ×2, 21 cm⁻¹, 3.6 km/s, 31 ps, 3.6%; branch 2 at q = (1/13, 1/3, 0), ×4, 17 cm⁻¹, 1.8 km/s, 45 ps, 3.0%; branch 4 at q = (0, 0, 1/3), ×2, 16 cm⁻¹, 3.2 km/s, 31 ps, 2.5%; branch 1 at q = (1/13, 1/3, 1/3), ×8, 18 cm⁻¹, 1.7 km/s, 25 ps, 2.3%; branch 7 at q = (1/13, 1/3, 1/3), ×8, 37 cm⁻¹, 3.0 km/s, 7.4 ps, 2.3%; branch 5 at q = (1/13, 0, 1/3), ×4, 27 cm⁻¹, 3.4 km/s, 10 ps, 1.9%; branch 1 at q = (1/13, 0, 1/3), ×4, 15 cm⁻¹, 1.9 km/s, 30 ps, 1.8%; branch 3 at q = (0, 1/3, 0), ×2, 24 cm⁻¹, 2.2 km/s, 22 ps, 1.4%. The modes nearest Γ also stand for the longer waves that the mesh misses, so their shares, and those of the lowest frequencies, depend on the mesh. The four-phonon rates are sampled at random, so the lifetime and share of a mode that is scattered mostly that way can be far off.", "It would be 25% higher without four-phonon scattering, the same with one isotope of each element, and 1% lower by relaxation times, which treat every collision as resisting the flow. Tunnelling between modes gives 16% of it, or 0.16 W/(m K), which is left out of the shares of the heat above. Our own correction for the longest sound waves, which phono3py's mesh samples poorly, gives 9% of the conductivity. In grains of 100 nm, whose walls scatter every phonon, it is 0.84 W/(m K), or 85% as much. That includes 0.16 W/(m K) of tunnelling, which was calculated again with the walls' scattering added to the modes' widths. Of the heat in those grains, tunnelling aside, half is carried below 44 cm⁻¹ and nine tenths below 75, and the lowest three branches carry 33%. With tunnelling, the conductivity within such a grain is 1.33 W/(m K) along a, 0.65 along b and 0.53 along c. Tunnelling isn't calculated again for the mean values without four-phonon scattering and with one isotope of each element, but is held at 0.16 W/(m K).", "By the fitted force constants, the lowest optical mode at Γ is 17 cm⁻¹, moving the atoms mostly along b, with 75% of its kinetic energy on Ba (36% on Ba3 and 20% on Ba4), 13% on S and 12% on Te; and the lowest mode of the waves that double the cell, at q = (0, 0, 1/2), is 11 cm⁻¹, moving the atoms mostly along b, with 76% of its kinetic energy on Ba (28% on Ba3 and 24% on Ba4), 12% on S and 12% on Te. Under 40 cm⁻¹ the fit can be off by tens of cm⁻¹, and can hide a weak instability. A mode can be low because its atoms are heavy, so these shares needn't show which atom is held most loosely.", "A separate calculation of its harmonic spectrum, by frozen waves, found no imaginary mode at its own wavevectors.", "The remaining notes are on the crystal's structure and ground state.", "The magnetic order is undecided, since a rougher run with opposed spins, which are slight within the atomic spheres, ended near or below parallel spins and wasn't followed up."]}, "run_times": {"this_property": ["Drawing of randomly displaced supercells: 2 s on 4 vCPUs (AMD EPYC).", "r²SCAN+rVV10 single point, 68 runs (spin-polarised): from 60 s (66 atoms, 8 k-points) to 12 min (110 atoms, 16 k-points) on 16 vCPUs, summing to 3.1 h.", "phono3py and FourPhonon, phonon Boltzmann transport with three-phonon scattering and randomly sampled four-phonon processes, after a fit of force constants to given forces (22 atoms, 234 three-phonon q-points): 3.5 min on 16 vCPUs (AMD EPYC).", "Together these used 51 vCPU-hours."]}}